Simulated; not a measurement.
{"formula": "Ca2Pd5P2", "space_group": "P4/mmm", "property": "electric field gradients and quadrupole couplings", "method": {"name": "r²SCAN", "program": "dft", "known_error": "In our tests on 74 crystals, 83 quadrupole couplings of various elements lay typically 10% from the measured ones, and within 25% four times in five, though small ones can be far off."}, "notes": ["The gradients are for atoms at rest. Vzz is the tensor's principal value of largest size. A coupling is the size of eQVzz/h, for the isotope's tabulated quadrupole moment Q (Stone, IAEA, INDC(NDS)-0833, 2021). A site's number counts its element's sites in the structure's order."], "caution": "Some of these results are doubtful; see the notes after them.", "structure": {"cell": {"a": 4.142, "c": 8.745}, "sites": [["Ca", "1a", 0, 0, 0], ["Ca", "1b", 0, 0, 0.5], ["Pd", "1c", 0.5, 0.5, 0], ["Pd", "4i", 0, 0.5, 0.2383], ["P", "2h", 0.5, 0.5, 0.375]], "relaxed_in": "r²SCAN", "starting_structure": "a calculated one from the Open Quantum Materials Database"}, "values": {"sites": {"Ca1": {"Vzz_1e21_V_per_m2": 0.5, "asymmetry": 0.0, "Vzz_axis": "along c", "isotope": "43Ca", "quadrupole_coupling_size_MHz": 0.49, "highest_NQR_line_MHz": 0.105}, "Ca2": {"Vzz_1e21_V_per_m2": -1.74, "asymmetry": 0.0, "Vzz_axis": "along c", "isotope": "43Ca", "quadrupole_coupling_size_MHz": 1.72, "highest_NQR_line_MHz": 0.368}, "Pd1": {"Vzz_1e21_V_per_m2": null}, "Pd2": {"Vzz_1e21_V_per_m2": null}, "P": {"Vzz_1e21_V_per_m2": 5.14, "asymmetry": 0.0}}}, "ground_state": {"method": "r²SCAN", "program": "dft", "energy_above_hull_meV_per_atom": 37, "magnetic_order": "none"}, "notes_on_the_results": {"notes": ["In 10²¹ V/m², Vzz comes out as −3.99 (asymmetry 0.00) at Pd1 and −3.37 (asymmetry 0.53) at Pd2. That isn't given as a value, since it's what is left of large parts that cancel, on which our codes have disagreed.", "At P, a coarser mesh of k-points may change the gradient by up to a quarter, or by 0.04 × 10²¹ V/m² where it is small."]}, "run_times": {"this_property": ["r²SCAN single point with electric field gradients (9 atoms, 2,700 k-points): 11 s on 16 vCPUs (AMD EPYC).", "r²SCAN single point with electric field gradients (9 atoms, 1,210 k-points): 21 s on 4 vCPUs (AMD EPYC).", "Together these used 4.3 vCPU-minutes."]}}